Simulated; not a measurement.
{"formula": "Bi2ZnSe4", "space_group": "C2/m", "property": "effective masses", "method": {"name": "r²SCAN+rVV10 without spin–orbit coupling or phonons, as the bare bands' conductivity masses, averaged over each edge's carriers at 300 K", "program": "The DFT code and BoltzTraP2 26.3.1", "known_error": "Without spin–orbit coupling, masses in compounds of Tl, Pb, Bi, Po or At can be far off, and in our tests on two lead chalcogenides were about four times the measured ones or more."}, "notes": ["A carrier's mass is the harmonic mean over directions.", "The distance to the next band is the least at one k-point, among the states within 0.1 eV of the edge.", "Spin–orbit coupling on its heavy atoms can change the masses markedly.", "Coordinates of k are in the reciprocal axes of the conventional cell.", "The remaining notes are on the crystal's structure and ground state.", "Without spin–orbit coupling, the gap in r²SCAN+rVV10 of a compound of Pb, Bi or Po can be far wider than the real one, as it is in PbTe and Bi₂Te₃.", "With spin–orbit coupling a gap in r²SCAN+rVV10 is usually too narrow, so it needn't be nearer the real one than the gap without."], "structure": {"cell": {"a": 13.294, "b": 4.125, "c": 14.887, "beta": 116.45}, "sites": [["Bi", "4i", 0.2222, 0, 0.3731], ["Bi", "4i", 0.3516, 0, 0.1385], ["Zn", "2a", 0, 0, 0], ["Zn", "2c", 0, 0, 0.5], ["Se", "4i", 0.014, 0, 0.1675], ["Se", "4i", 0.156, 0, 0.6712], ["Se", "4i", 0.335, 0, 0.9488], ["Se", "4i", 0.4005, 0, 0.5651]], "relaxed_in": "r²SCAN+rVV10", "starting_structure": "a calculated one from the Open Quantum Materials Database"}, "values": {"electron_mass_mₑ": 0.27, "electron_masses_by_direction_mₑ": {"along b": 0.16, "at 2° from c": 0.3, "at 2° from the normal to the bc plane": 0.65}, "electron_density_of_states_mass_mₑ": 0.45, "effective_density_of_conduction_states_at_300_K_per_cm3": 7.6e+18, "conduction_bottom_at": "near k = (0.78, 0, 0.04)", "distance_to_the_next_conduction_band_eV": 0.06, "hole_mass_mₑ": 0.82, "hole_masses_by_direction_mₑ": {"along [10−1]": 0.65, "along b": 0.81, "at 8° from [101]": 1.1}, "hole_density_of_states_mass_mₑ": 1.6, "effective_density_of_valence_states_at_300_K_per_cm3": 5.3e+19, "valence_top_at": "near k = (0, 0.31, 0)", "distance_to_the_next_valence_band_eV": 0.01}, "ground_state": {"method": "r²SCAN+rVV10", "program": "dft", "energy_above_hull_meV_per_atom": 61, "magnetic_order": "none"}, "run_times": {"this_property": ["r²SCAN+rVV10 single point with band energies, 6 runs (14 atoms, 36 k-points): from 13 s (bands at 53 k-points) to 45 s (bands at 320 k-points) on 16 vCPUs (AMD EPYC), summing to 2.5 min.", "r²SCAN+rVV10 single point with band energies (14 atoms, 36 k-points, bands at 2 k-points): 12 s on 4 vCPUs (AMD EPYC).", "BoltzTraP2, band interpolation and Boltzmann transport (14 atoms, 5 bands, 656 irreducible k-points): 40 s on 4 vCPUs (AMD EPYC).", "Together these used 44 vCPU-minutes."]}}